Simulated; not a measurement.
{"formula": "USe2Br", "space_group": "Cmcm", "property": "altermagnetism and spin splitting", "method": {"name": "r²SCAN+rVV10", "program": "dft", "known_error": "Its classing of a given order agreed with a second analysis for all 137 antiferromagnets in our tests, so it is as sure as the calculated order and structure."}, "notes": ["These values belong to the calculated collinear order, which may well not be the real one, and another order would have others.", "The values leave out spin–orbit coupling.", "The remaining notes are on the crystal's structure and ground state.", "A partly filled 5f shell has several states in r²SCAN, and a calculation can end in one that is up to 0.1 eV per atom above the lowest, with another gap and another ranking of the magnetic orders.", "The moments on uranium are the spins alone, without the orbital moment, which opposes the spin and is usually as large or larger. The real moments on uranium, and their order, may be quite different, or they may vanish.", "r²SCAN puts the filled 5f levels of uranium too high and the empty ones too low, which can close a gap.", "r²SCAN+rVV10 can give a metal moments that are too large, or that the real one lacks, and can choose the wrong order."], "caution": "The crystal's structure or ground state is in some doubt; see the notes after the results.", "structure": {"cell": {"a": 3.878, "b": 12.795, "c": 8.596}, "sites": [["U", "4c", 0, 0.2449, 0.25], ["Se", "8f", 0, 0.1502, 0.5682], ["Br", "4c", 0, 0.5797, 0.25]], "relaxed_in": "r²SCAN+rVV10", "starting_structure": "a calculated one from the Alexandria database"}, "values": {"is_altermagnet": false, "largest_spin_moment_within_a_sphere_μB": 1.53}, "ground_state": {"method": "r²SCAN+rVV10", "program": "dft", "energy_above_hull_meV_per_atom": 113, "magnetic_order": "antiferromagnetic", "kind_of_order_is_decided_in_this_method": false}, "notes_on_the_results": {"notes": ["In the calculated order, spins are parallel out to 4.72 Å, and opposed in all of the U–U pairs at 6.68 Å and in none at 7.23 Å. The real crystal's pattern can be another.", "It isn't an altermagnet, since a translation takes one spin's atoms to the other's, which makes the two spins' bands the same at every k-point. None of the orders that were searched is one.", "The remaining notes are on the crystal's structure and ground state.", "The magnetic order is undecided, since the lowest states are too close to rank with confidence."]}}